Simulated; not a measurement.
{"formula": "Hf8Zr3", "space_group": "R-3m", "property": "optical response and colour of a metal", "method": {"name": "r²SCAN", "program": "dft", "known_error": "In our tests on 21 metals, its reflectance near 633 nm missed the measured one by 4 percentage points in the median, but by 19 to 28 in copper, TiN and AuAl₂, and in an earlier test by 38 in VN."}, "notes": ["The spectrum is that of independent particles, without local fields or spin–orbit coupling. The free electrons' damping isn't calculated, but taken as 0.1 eV. The transitions between bands are smeared by 0.1 eV, and their lifetimes, which would smooth peaks and dips, are left out.", "A reflectance is a flat surface's at normal incidence, and the colour is that of its mirror reflection in daylight. They and ε are means over polarisations. The film is free-standing and has that mean ε, and the sunlight is AM1.5G. The sphere is far smaller than the wavelength, and a value for a range is a mean over photon energy.", "The lowest plasmon is taken as the first energy at which ε₁ rises through zero with an ε₂ under 2, or under 5 if that zero is sharp. The strongest peak of energy loss can lie far higher. Over 8 eV ε₁ often grazes zero, so the plasmon can be many eV wide, and another zero could have counted. Its energy hasn't been tested against measurement."], "values": {"unscreened_plasma_energy_of_free_electrons_eV": 5.65, "least_unscreened_plasma_energy_over_polarisations_eV": 5.28, "polarisation_of_plasmon_and_onset": "none, as they are those of the mean ε", "lowest_plasmon_eV": 9.31, "interband_onset_eV": null, "reflectance_percent": {"450 nm": 46, "550 nm": 50, "633 nm": 59, "650 nm": 60}, "permittivity_at_633_nm": {"ε1": -6.1, "ε2": 15}, "interband_ε2": {"0.5 eV": 17, "0.75 eV": 22, "1 eV": 31, "1.25 eV": 29, "1.5 eV": 23, "2 eV": 14, "3 eV": 13, "5 eV": 9.6}, "plasmonic_quality_−ε1/ε2_at_633_nm": 0.4, "colour_CIELAB": {"L*": 77, "a*": 4, "b*": 6, "C*": 7}, "sunlight_absorbed_by_an_opaque_piece_percent": 39, "daylight_through_a_10_nm_film_percent": 32, "width_of_hyperbolic_range_eV": 0.0, "absorption_of_a_small_sphere_in_water_um2_per_um3": {"400 to 700 nm": 18, "700 to 1350 nm": 5.2}, "mean_interband_ε2_from_800_to_2500_nm": 25}, "structure": {"cell": {"a": 3.176, "c": 85.64}, "sites": [["Hf", "6c", 0, 0, 0.0916], ["Hf", "6c", 0, 0, 0.1816], ["Hf", "6c", 0, 0, 0.3638], ["Hf", "6c", 0, 0, 0.4548], ["Zr", "3a", 0, 0, 0], ["Zr", "6c", 0, 0, 0.2725]], "relaxed_in": "r²SCAN", "starting_structure": "a calculated one from the Alexandria database"}, "ground_state": {"method": "r²SCAN", "program": "dft", "energy_above_hull_meV_per_atom": 98, "magnetic_order": "none"}, "notes_on_the_results": {"notes": ["The free electrons' plasma energy is 5.65 eV (5.8 across c and 5.3 along c). The mean ε₁ first rises through zero at 2.55 eV, but with an ε₂ of 13 that is too damped to count as a plasmon. The lowest zero that is sharp, or has little loss, is the plasmon at 9.31 eV.", "Up to 8 eV, the mean ε₂ of the transitions between bands has local peaks of 32 at 1.1 eV and 13 at 4.7 eV. It is already over 1 at 0.3 eV, the lowest energy that is looked at, so no onset is given. A clear window, in which it stays under 1 just above the plasmon, is looked for only where the plasmon lies under 5 eV.", "The absorption of a small sphere of it in water has no strong, clear peak between 0.5 and 5 eV, but rises to 55 μm² per μm³ by 5 eV. The sphere's plasmon needs ε₁ near −3.5 and a small ε₂.", "From 4.47 eV to 4.54 eV, ε₁ is negative for one polarisation and positive for another, and that is the widest of several such stretches. But to count as hyperbolic it has to be larger in size than ε₂ in both, and no such range is 0.05 eV wide. Within that stretch it comes nearest at 4.53 eV, where ε is 0.05 + 11i across c and −0.09 + 11i along c."]}, "run_times": {"this_property": ["r²SCAN single point with independent-particle optics (11 atoms, 289 k-points, 253 bands, k·p interpolation between the k-points): 8.8 min on 4 vCPUs (Intel Xeon)."]}}